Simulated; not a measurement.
{"material": "amorphous Ta₀.₈B₀.₂O₂.₃ on GaN", "family": "amorphous insulators on GaN and silicon carbide", "design": {"channel": "GaN", "host": "Ta", "guest": "B", "share": 0.2, "nitrogen": 0}, "what": "one cell of amorphous Ta₀.₈B₀.₂O₂.₃", "formula": "Ta24B6O69", "method": "Quenched from the melt with the learned potential PET-MAD, which also gave the vibrations, and relaxed with its cell in r²SCAN (our DFT code). The gap with vibrations is from one snapshot, so its difference from the gap at rest is noisy. A gap is at Γ. It passes over one filled level for every 20 anions, and up to as many empty ones that are spread over fewer than ten atoms. The optical permittivity is from r²SCAN in VASP.", "check_against_measurements": {"summary": "Barriers for holes were compared with 18 photoemission values from three groups, mostly of simple oxides on GaN. A change of insulator within one group's values was 0.63 eV off, against 1.03 eV for predicting no change, but among the metal oxides alone it was hardly better than predicting no change. Barriers for electrons failed the same check (1.6 eV off, no better than no change), and oxynitrides, the interface's own dipole and the other properties are unchecked.", "properties": {"barrier for holes": {"bar": "missed, with an error in a change of 0.63 eV, where 0.5 was allowed and predicting no change gives 1.03", "least_change_taken_as_resolved": "0.65 eV"}}, "failed": {"barrier for electrons": "an error in a change of 1.63 eV, against a bar of 0.50 and 1.60 for predicting no change"}}, "known_limit": "Against 12 measured cases on GaN and SiC, ten of this method's conduction edges were within about 0.8 eV, as often high as low. MgO's was about 3 eV too low, and that of an oxide of Al and Ti 1.5 eV too high. So a change in the barrier for electrons between insulators was no better than predicting none.", "caveats": ["By our own rule, a cell is partly crystallised if its cations' strongest Bragg peak is over half a perfect crystal's. Glassy ones have 0.15 to 0.4 of it, and some lie between.", "The hybrid's gaps of these glasses can miss those of real films by about 2 eV either way. Silica's is 9.9 eV against a measured 8.9 (Afanas'ev and Stesmans, 2000), and MgO's barriers on GaN are 2.3 eV for holes and 0.1 for electrons, against a measured 1.2 and 2.8 (Supardan and colleagues, 2019)."], "quench_ps": 13.8, "partly_crystallised": false, "density_g_cm3": 5.765, "optical_permittivity_zz": 3.298, "gap_ev": {"r2scan": 4.146, "hse06": 5.223, "dielectric_dependent_pbe0": 6.5, "dielectric_dependent_pbe0_with_vibrations": 6.053}, "cations": {"B": {"anions_around": 3.167, "median_bond_angstrom": 1.375}, "Ta": {"anions_around": 5.542, "median_bond_angstrom": 1.939}}, "largest_force_left_ev_angstrom": 0.056, "structure_from_learned_potential": {"lattice_angstrom": [[11.618, 0.0, 0.0], [0.0, 11.618, 0.0], [0.0, 0.0, 11.618]], "sites_fractional": [["O", 0.0115, 0.4357, 0.627], ["Ta", 0.331, 0.1073, 0.6644], ["Ta", 0.901, 0.3401, 0.5477], ["O", 0.0098, 0.6514, 0.354], ["O", 0.0326, 0.8728, 0.3623], ["O", 0.291, 0.9896, 0.7648], ["O", 0.8603, 0.8566, 0.1762], ["B", 0.8248, 0.1869, 0.3279], ["O", 0.9866, 0.0004, 0.8557], ["O", 0.3686, 0.4716, 0.8003], ["Ta", 0.711, 0.318, 0.9803], ["O", 0.4631, 0.8795, 0.087], ["O", 0.3125, 0.622, 0.9263], ["O", 0.6122, 0.505, 0.7573], ["O", 0.7647, 0.3784, 0.621], ["Ta", 0.2731, 0.8341, 0.6901], ["O", 0.6942, 0.6211, 0.5575], ["O", 0.0965, 0.2371, 0.0838], ["Ta", 0.8265, 0.027, 0.854], ["O", 0.4802, 0.2951, 0.3234], ["O", 0.6188, 0.8424, 0.566], ["Ta", 0.6918, 0.746, 0.4487], ["O", 0.8307, 0.0524, 0.3219], ["O", 0.0383, 0.9752, 0.1069], ["Ta", 0.6578, 0.0325, 0.2881], ["O", 0.3441, 0.5475, 0.3858], ["O", 0.1951, 0.4931, 0.5677], ["O", 0.2681, 0.9743, 0.2122], ["Ta", 0.1052, 0.9054, 0.9432], ["O", 0.7787, 0.1688, 0.9078], ["Ta", 0.6296, 0.4751, 0.5821], ["O", 0.5846, 0.2921, 0.8746], ["O", 0.6693, 0.7525, 0.043], ["O", 0.25, 0.9672, 0.5654], ["O", 0.7739, 0.4336, 0.2375], ["O", 0.8493, 0.7901, 0.5029], ["O", 0.5317, 0.3368, 0.625], ["Ta", 0.5776, 0.905, 0.7087], ["O", 0.2784, 0.1918, 0.2324], ["O", 0.6953, 0.4724, 0.9645], ["O", 0.427, 0.8239, 0.7218], ["Ta", 0.6522, 0.6188, 0.8733], ["B", 0.0818, 0.5197, 0.5929], ["O", 0.6957, 0.1987, 0.3211], ["O", 0.0115, 0.4463, 0.2142], ["Ta", 0.0008, 0.7529, 0.4801], ["Ta", 0.3897, 0.1718, 0.3463], ["O", 0.0438, 0.631, 0.5812], ["Ta", 0.628, 0.3747, 0.2693], ["O", 0.8702, 0.2331, 0.4272], ["O", 0.6367, 0.2907, 0.1176], ["Ta", 0.967, 0.3178, 0.1345], ["O", 0.4726, 0.5491, 0.5807], ["O", 0.3783, 0.2286, 0.7659], ["Ta", 0.1647, 0.0964, 0.1458], ["O", 0.9037, 0.4587, 0.4306], ["O", 0.3358, 0.7567, 0.2894], ["O", 0.636, 0.4272, 0.4266], ["O", 0.5313, 0.4973, 0.2198], ["O", 0.4877, 0.0336, 0.6562], ["Ta", 0.4381, 0.6215, 0.2808], ["Ta", 0.8492, 0.7436, 0.0426], ["O", 0.5481, 0.6904, 0.3699], ["Ta", 0.4788, 0.3535, 0.7715], ["O", 0.176, 0.1737, 0.6574], ["B", 0.4051, 0.6258, 0.9992], ["O", 0.8767, 0.2209, 0.22], ["Ta", 0.3233, 0.5914, 0.5491], ["B", 0.0706, 0.1492, 0.6139], ["O", 0.8774, 0.3461, 0.0072], ["B", 0.3226, 0.5797, 0.8163], ["Ta", 0.9588, 0.9612, 0.2533], ["Ta", 0.8926, 0.5492, 0.2932], ["O", 0.0635, 0.0927, 0.2751], ["O", 0.1661, 0.8236, 0.8157], ["O", 0.3873, 0.6557, 0.1133], ["O", 0.3492, 0.1669, 0.4991], ["Ta", 0.3199, 0.8373, 0.1518], ["O", 0.2881, 0.6422, 0.7228], ["O", 0.8088, 0.6595, 0.904], ["Ta", 0.6104, 0.9015, 0.0187], ["O", 0.295, 0.7463, 0.5382], ["O", 0.563, 0.9566, 0.8806], ["O", 0.5113, 0.6083, 0.9574], ["O", 0.7733, 0.6529, 0.3376], ["B", 0.1319, 0.9608, 0.5589], ["O", 0.203, 0.8095, 0.0491], ["O", 0.6733, 0.8875, 0.3476], ["O", 0.975, 0.2153, 0.6293], ["O", 0.6268, 0.7546, 0.791], ["O", 0.8873, 0.6225, 0.1349], ["O", 0.9863, 0.7963, 0.9777], ["O", 0.1989, 0.0361, 0.9927], ["O", 0.0941, 0.8506, 0.5842], ["O", 0.7813, 0.9228, 0.9653], ["O", 0.7364, 0.9805, 0.7298], ["O", 0.0563, 0.0484, 0.5502], ["O", 0.6504, 0.0197, 0.1299], ["O", 0.4991, 0.0532, 0.3238]]}, "structure_after_r2scan": {"lattice_angstrom": [[11.79, 0.176, -0.205], [0.176, 11.724, -0.651], [-0.205, -0.651, 11.527]], "sites_fractional": [["O", 0.0317, 0.4553, 0.6105], ["Ta", 0.3252, 0.1387, 0.6651], ["Ta", 0.9064, 0.3641, 0.5434], ["O", 0.9987, 0.6543, 0.3539], ["O", 0.033, 0.8757, 0.3725], ["O", 0.296, 0.0243, 0.7623], ["O", 0.8715, 0.8499, 0.1812], ["B", 0.8197, 0.1855, 0.322], ["O", 0.9551, 0.9758, 0.878], ["O", 0.3644, 0.5032, 0.7391], ["Ta", 0.7005, 0.2988, 0.9833], ["O", 0.453, 0.8647, 0.0615], ["O", 0.3318, 0.6354, 0.9091], ["O", 0.6223, 0.5153, 0.7681], ["O", 0.7799, 0.4115, 0.6269], ["Ta", 0.2761, 0.8641, 0.6875], ["O", 0.7013, 0.6336, 0.559], ["O", 0.0874, 0.2154, 0.0967], ["Ta", 0.7962, 0.992, 0.8731], ["O", 0.4837, 0.2959, 0.3282], ["O", 0.6058, 0.8457, 0.57], ["Ta", 0.6932, 0.749, 0.4523], ["O", 0.8323, 0.0533, 0.3265], ["O", 0.0398, 0.9617, 0.1179], ["Ta", 0.6619, 0.0186, 0.2889], ["O", 0.3536, 0.5587, 0.3797], ["O", 0.2035, 0.52, 0.5464], ["O", 0.2726, 0.9612, 0.2042], ["Ta", 0.0904, 0.8931, 0.9468], ["O", 0.7545, 0.1349, 0.9437], ["Ta", 0.6358, 0.4934, 0.5877], ["O", 0.6009, 0.2987, 0.8537], ["O", 0.6806, 0.7196, 0.0662], ["O", 0.25, 0.9865, 0.5607], ["O", 0.7718, 0.4177, 0.2338], ["O", 0.8501, 0.7967, 0.509], ["O", 0.5343, 0.3656, 0.6263], ["Ta", 0.5662, 0.9417, 0.7014], ["O", 0.2826, 0.1814, 0.2403], ["O", 0.696, 0.4635, 0.0022], ["O", 0.4337, 0.856, 0.7238], ["Ta", 0.661, 0.5906, 0.9199], ["B", 0.0936, 0.5409, 0.5807], ["O", 0.6941, 0.1934, 0.3065], ["O", 0.0021, 0.4308, 0.2149], ["Ta", 0.0007, 0.7622, 0.4842], ["Ta", 0.3994, 0.1762, 0.353], ["O", 0.0487, 0.6515, 0.5846], ["Ta", 0.6281, 0.3639, 0.2712], ["O", 0.8612, 0.2504, 0.4213], ["O", 0.6173, 0.2771, 0.1097], ["Ta", 0.9544, 0.2977, 0.133], ["O", 0.4894, 0.5789, 0.5752], ["O", 0.3816, 0.2666, 0.7649], ["Ta", 0.1646, 0.0846, 0.1595], ["O", 0.901, 0.4728, 0.4284], ["O", 0.3359, 0.75, 0.2695], ["O", 0.6451, 0.4256, 0.4317], ["O", 0.5332, 0.484, 0.2239], ["O", 0.4883, 0.0658, 0.6539], ["Ta", 0.4425, 0.6192, 0.274], ["Ta", 0.8578, 0.731, 0.0496], ["O", 0.55, 0.6981, 0.3653], ["Ta", 0.4844, 0.3891, 0.7763], ["O", 0.1737, 0.1993, 0.6577], ["B", 0.4092, 0.5857, 0.9816], ["O", 0.8752, 0.2016, 0.2146], ["Ta", 0.3355, 0.6099, 0.5472], ["B", 0.0685, 0.1709, 0.6115], ["O", 0.8673, 0.3191, 1.0], ["B", 0.3292, 0.6076, 0.7917], ["Ta", 0.9654, 0.9627, 0.266], ["Ta", 0.8853, 0.5431, 0.2882], ["O", 0.0716, 0.0891, 0.2933], ["O", 0.168, 0.8533, 0.8074], ["O", 0.4097, 0.6346, 0.0962], ["O", 0.3531, 0.1818, 0.5053], ["Ta", 0.3213, 0.8205, 0.1322], ["O", 0.2931, 0.6839, 0.7161], ["O", 0.8055, 0.6344, 0.8991], ["Ta", 0.5984, 0.8502, 0.9942], ["O", 0.3057, 0.763, 0.5337], ["O", 0.5928, 0.9546, 0.8767], ["O", 0.4833, 0.5014, 0.9377], ["O", 0.765, 0.6496, 0.3313], ["B", 0.1341, 0.9764, 0.5573], ["O", 0.1965, 0.7938, 0.0357], ["O", 0.6827, 0.8912, 0.3665], ["O", 0.9776, 0.2427, 0.6228], ["O", 0.5611, 0.7235, 0.8852], ["O", 0.8931, 0.6095, 0.1332], ["O", 0.9856, 0.7727, 0.9743], ["O", 0.1842, 0.0215, 0.9976], ["O", 0.104, 0.8701, 0.5862], ["O", 0.771, 0.869, 0.9616], ["O", 0.735, 0.9777, 0.7222], ["O", 0.0551, 0.0624, 0.5525], ["O", 0.6461, 0.9658, 0.1366], ["O", 0.5063, 0.0552, 0.3258]]}, "run_times": ["r²SCAN and HSE06 on the channel's crystal in our DFT code (4 atoms): 11 s on 16 vCPUs (Intel Xeon).", "melt, quench and vibrations of the glass with PET-MAD, 6 runs (99 atoms): 1,955 to 2,280 s each on 4 vCPUs (AMD EPYC).", "r²SCAN relaxation of the glass in our DFT code, 6 runs (99 atoms): 195 to 463 s each on 16 vCPUs (AMD EPYC).", "levels of the glass in our DFT code, once with HSE06 and twice with dielectric-dependent PBE0, 6 runs (99 atoms): 195 to 840 s each on 16 vCPUs (AMD EPYC, Intel Xeon).", "melt and quench of the insulator on the channel with PET-MAD, 10 runs (276 atoms): 813 to 1,658 s each on 16 vCPUs (AMD EPYC, Intel Xeon).", "r²SCAN relaxation of the stack in our DFT code, 10 runs (366 atoms): 414 to 846 s each on 16 vCPUs (Intel Xeon)."]}